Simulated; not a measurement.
{"formula": "C6H13CdNO9", "space_group": "P2_1", "property": "Bader charges", "method": {"name": "r²SCAN+rVV10, with Bader's analysis of the density", "program": "our DFT code", "known_error": "In our tests on over 100 crystals, our DFT code's and VASP's mean charges of an element differed by 0.01 e in the median, and by about 0.3 e at most, in perchlorates, where our DFT code's match a calculation with all the electrons."}, "notes": ["Sites are numbered by element in the order of the structure's list, and are given only where an element's atoms differ by 0.05 e or more.", "A Bader charge is not an oxidation state: in a salt it's usually smaller, and in an alloy it also counts how the atoms share the space.", "Our own script averages the atoms' charges, and gives any maximum of the density on a bond between two like atoms of a non-metal or metalloid to those atoms.", "The remaining notes are on the crystal's structure and ground state.", "The gap in r²SCAN+rVV10 is typically 20 to 30% too narrow, by our tests."], "values": {"mean_charges_e": {"N": -1.2, "H": 0.42, "Cd": 1.42, "C": 0.93, "O": -1.25}, "charges_of_unlike_sites_e": {"H1": 0.53, "H2": 0.49, "H3": 0.5, "H4": 0.52, "H5": 0.62, "H6": 0.08, "H7": 0.63, "H8": 0.06, "H9": 0.62, "H10": 0.64, "H11": 0.08, "H12": 0.09, "H13": 0.63, "C1": 1.69, "C2": -0.02, "C3": 1.72, "C4": 0.51, "C5": 1.71, "C6": -0.04, "O1": -1.26, "O2": -1.27, "O3": -1.29, "O4": -1.16, "O5": -1.26, "O6": -1.27, "O7": -1.25, "O8": -1.27, "O9": -1.25}, "mean_basin_volumes_Å3": {"N": 16.3, "H": 3.4, "Cd": 13.7, "C": 6.2, "O": 16.3}}, "structure": {"cell": {"a": 6.899, "b": 8.326, "c": 9.639, "beta": 110.02}, "sites": [["N", "2a", 0.0049, 0.0105, 0.2723], ["H", "2a", 0.0693, 0.049, 0.3814], ["H", "2a", 0.0688, 0.6069, 0.7899], ["H", "2a", 0.1218, 0.9736, 0.2374], ["H", "2a", 0.0998, 0.4185, 0.7343], ["H", "2a", 0.0879, 0.6998, 0.107], ["H", "2a", 0.1271, 0.5293, 0.3671], ["H", "2a", 0.1188, 0.7228, 0.5224], ["H", "2a", 0.2372, 0.3571, 0.3184], ["H", "2a", 0.2362, 0.7951, 0.674], ["H", "2a", 0.3723, 0.1692, 0.183], ["H", "2a", 0.441, -0.0078, 0.5755], ["H", "2a", 0.4617, 0.6822, 0.4472], ["H", "2a", 0.459, 0.5989, 0.6852], ["Cd", "2a", 0.4175, 0.8757, 0.0633], ["C", "2a", 0.032, 0.9457, 0.8492], ["C", "2a", 0.1669, 0.4732, 0.2778], ["C", "2a", 0.2988, 0.1877, 0.6431], ["C", "2a", 0.3166, 0.5804, 0.2348], ["C", "2a", 0.3748, 0.5017, 0.1102], ["C", "2a", 0.4902, 0.1079, 0.6293], ["O", "2a", 0.073, 0.0292, 0.9645], ["O", "2a", 0.155, 0.8388, 0.8349], ["O", "2a", 0.1301, 0.1477, 0.5476], ["O", "2a", 0.2183, 0.7321, 0.184], ["O", "2a", 0.2592, 0.7458, 0.5891], ["O", "2a", 0.311, 0.2927, 0.7405], ["O", "2a", 0.4082, 0.0696, 0.2407], ["O", "2a", 0.3812, 0.3518, 0.102], ["O", "2a", 0.4233, 0.592, 0.0218]], "relaxed_in": "r²SCAN+rVV10", "starting_structure": "a measured one from the Crystallography Open Database"}, "ground_state": {"method": "r²SCAN+rVV10", "program": "our DFT code", "energy_above_hull_meV_per_atom": 82, "magnetic_order": "none"}, "run_times": {"this_property": ["Our DFT code, r²SCAN+rVV10 single point with Bader charges (60 atoms, 72 k-points): 36 s on 16 vCPUs (AMD EPYC)."]}}